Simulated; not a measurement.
{"step": "C2H2* → CHC* + H*", "face": "CsCl-type RuSi(110)", "about": "Part of a network of reactions for the thermal atomic layer deposition of RuSi on itself. The slab was cut from the crystal at rev-vdW-DF2's lattice (a = 2.931 Å), and is 6.3 Å thick, with its lowest 50% of atoms held and Ru and Si outermost. In rev-vdW-DF2 it had the lowest surface energy of 8 endings of 5 low-index faces that aren't polar, each in its smallest cell, at chemical potentials midway between those of the film's equilibria with its two neighbouring solids. In rev-vdW-DF2's tests of this slab with Cl, CO and an adatom, a finer k-mesh than the energies' moved an energy of adsorption by up to 0.03 eV (1.5%), a wider cell (where the site was the same) by 0.02 eV (1.1%), and more held layers by 0.04 eV (2.2%), where the percentages are of those energies' mean size. The film is taken to be this form of the crystal, though it may grow in another, or be amorphous.", "method": "Plane-wave PAW DFT in our DFT code. rev-vdW-DF2 made the structures and vibrations, from starts that learned potentials proposed, and r²SCAN+rVV10, optB88-vdW and RPBE are single points on those structures. optB88-vdW is close kin to rev-vdW-DF2, so their agreement shows little, and RPBE has no dispersion, so it binds large fragments too weakly. A star marks what is adsorbed. Each fragment is alone in its cell on a clean face, where a film that grows is crowded and rough. Energies are electronic, with no zero-point energy unless they say so. The slab is Ru32Si32, with its lowest 32 atoms held, in a cell of 0.97 nm² by 22.5 Å, with a dipole correction. Its k-mesh is 2×2 shifted for structures and 3×3 for energies, which are extrapolated from a Gaussian smearing of 0.2 eV. Each energy had a search for lower electronic states. rev-vdW-DF2's also tested for a magnet, and the other methods have spin only where it found one. Wavenumbers are with the slab held still, so by the reduced mass the stretch of a bond to one of its atoms is too low, by up to about half where that atom is much the lighter. Reactants and products are each at their lowest found, and apart, from runs that aren't among those timed here. Free molecules and solids were relaxed in rev-vdW-DF2 too, in cells and meshes of their own, and each method has one cutoff for them and the slab. Atoms count as bonded within 1.22 times the sum of their covalent radii plus 0.1 Å, and hollows of different stacking aren't told apart.", "search": "The learned potential PET-MAD began 18 scans and 40 guesses with the bonds half made, and refined the lowest, which it also tried at 24 other places. Another learned potential climbed from 32 copies of the lowest tops. DFT tried 4 of the lowest paths, and a lower one may exist. Moves between sites and conformers are taken to be faster than the step. One calculator jumped between all these structures, which is the likely cause of any warning on its trajectory's energy.", "known_errors": ["Against 15 barriers of small molecules on Ru, Rh, Ir and NiAl, derived from measurements (three are those of functionals that match molecular beams, one of them RPBE), the mean absolute error was 0.41 eV (46% of the mean size) in rev-vdW-DF2, 0.50 (55%) in r²SCAN+rVV10, 0.35 (39%) in optB88-vdW and 0.16 (18%) in RPBE. On average rev-vdW-DF2 put the 7 from the gas 0.56 eV (77%) too low, the 5 splittings on the surface 0.29 eV (31%) too low and the 3 recombinations 0.28 eV (22%) too high. In rev-vdW-DF2, 29 differences between them of over 0.2 eV (0.87 on average) were 58% off, and 86% had the right sign. So rev-vdW-DF2 missed our pass mark (0.2 eV and 25%, with differences under 50% off and 85% right in sign). RPBE met it. Trends between faces are barely tested. No measured case had a halogen, a precursor or a large ligand, or was on Mo or a silicide.", "A random 162 steps were searched again on PET-MAD alone, about three times as hard and from another seed. In rev-vdW-DF2 its top was over 0.1 eV lower (about 14% of a typical barrier) in 24, and that much higher in 11. Only 10 of the lower ones were converged saddles that lead to the products, and those were at most 0.5 eV lower.", "As a test of the program alone, VASP made r²SCAN+rVV10 single points on the same structures for 1099 steps of smaller fragments without spin. Its barriers differed from our DFT code's by a mean 0.004 eV (0.6% of their mean size), and by at most 0.03."], "outcome": "The top is a saddle that was converged on DFT's forces, with a negative curvature along its mode. DFT relaxations from its two sides gave the structures before and after it. Those could stop at 0.05 eV/Å, so either may be a shelf and no true minimum.", "top_above_the_reactants_eV": {"rev-vdW-DF2": 1.18, "r²SCAN+rVV10": 1.31, "optB88-vdW": 1.28, "RPBE": 1.27, "range": "0.13 eV, 10% of their mean size (0.13 eV without RPBE)"}, "top_above_the_free_molecule_eV": {"rev-vdW-DF2": -0.68, "r²SCAN+rVV10": -0.78, "optB88-vdW": -0.5, "RPBE": 0.16, "range": "0.94 eV, 177% of their mean size (0.28 eV without RPBE)", "signs": "differ, but only by RPBE's"}, "reaction_energy_eV": {"rev-vdW-DF2": 0.38, "r²SCAN+rVV10": 0.42, "optB88-vdW": 0.45, "RPBE": 0.46, "range": "0.08 eV, 19% of their mean size (0.07 eV without RPBE)", "signs": "agree"}, "rates": {"about": "By transition-state theory, at kT/h over the highest in free energy of the top and the two sides, with no tunnelling, diffusion or count of equivalent paths. Where two fragments meet, a constant is per site, and is to be multiplied by both coverages. The adsorbate's atoms vibrate harmonically on a rigid slab, with imaginary modes and those under 50 cm⁻¹ raised to that, which understates the entropy of what is loosely bound.", "°C": [200, 300, 400], "forward": {"rev-vdW-DF2_zero_point_change_to_the_top_eV": -0.19, "rev-vdW-DF2_prefactor_over_the_top_at_300_°C_per_s": "2.3e+13", "log10_rate_constant_per_s": {"rev-vdW-DF2": [2.6, 4.6, 6.0], "r²SCAN+rVV10": [1.3, 3.5, 5.0], "optB88-vdW": [1.6, 3.8, 5.3], "RPBE": [1.7, 3.9, 5.4], "range": [1.3, 1.1, 1.0], "range_without_RPBE": [1.3, 1.1, 1.0]}}, "backward": {"rev-vdW-DF2_zero_point_change_to_the_top_eV": -0.02, "rev-vdW-DF2_prefactor_over_the_top_at_300_°C_per_s": "4.2e+12", "log10_rate_constant_per_s": {"rev-vdW-DF2": [4.3, 5.8, 6.8], "r²SCAN+rVV10": [3.4, 5.0, 6.2], "optB88-vdW": [4.1, 5.6, 6.6], "RPBE": [4.2, 5.7, 6.7], "range": [0.9, 0.8, 0.6], "range_without_RPBE": [0.9, 0.8, 0.6]}}, "from_the_gas": {"about": "Of an ideal gas that is trapped at every collision, and then either leaves or takes this step, on 15 sites a nm².", "collisions_per_site_and_s_at_10_Pa": [16000.0, 14000.0, 13000.0], "log10_chance_per_collision": {"rev-vdW-DF2": [0.0, 0.0, 0.0], "r²SCAN+rVV10": [0.0, 0.0, 0.0], "optB88-vdW": [0.0, 0.0, -0.1], "RPBE": [-4.5, -4.3, -4.1], "range": [4.5, 4.3, 4.1], "range_without_RPBE": [0.0, 0.0, 0.1]}}}, "in_rev-vdW-DF2": {"apart": {"C2H2*": "C to 1 Ru and 1 Si (×2)", "CHC*": "C to 2 Ru and 1 Si; C to 2 Ru", "H*": "H to 1 Ru"}, "along_the_path": {"before": {"eV_against_the_top_on_the_structures_mesh": -1.13, "parting_C3–H4_Å": 1.1, "bonded": "C to 2 Ru; C to 1 Ru and 1 Si"}, "top": {"eV_against_the_top_on_the_structures_mesh": 0.0, "parting_C3–H4_Å": 1.57, "bonded": "C to 1 Ru; C to 2 Ru and 1 Si; H to 1 Ru"}, "after": {"eV_against_the_top_on_the_structures_mesh": -0.52, "parting_C3–H4_Å": 2.76, "bonded": "C to 2 Ru; C to 2 Ru and 1 Si; H to 1 Ru"}}, "at_the_top": {"bonds_to_the_slab_Å": {"C1–Ru(s)": [1.99], "C3–Si(s)": [1.88], "C3–Ru(s)": [2.12, 2.19], "H4–Ru(s)": [1.68]}, "own_bonds_Å": {"C1–H2": 1.09, "C1–C3": 1.36}, "bader_charge_e": -0.97, "bader_charges_e": {"C1": -0.21, "H2": 0.12, "C3": -0.86, "H4": -0.02}, "work_function_eV": {"clean": 5.14, "with_it": 4.67}, "d_band_centre_of_the_bonded_atoms_when_clean_eV": -1.33, "largest_move_of_a_slab_atom_Å": 0.3, "wavenumbers_cm-1": "824i 174 304 433 449 507 544 647 886 1336 1752 3120", "structure_Å": "C1 0.00 0.00 1.84; H2 0.25 0.30 2.85; C3 -1.04 -0.61 1.20; H4 -1.15 -2.12 1.62; Ru(s) 0.66 0.03 -0.03; Si(s) -2.26 0.23 0.04; Ru(s) -1.04 -2.32 -0.05"}}, "notes": ["No barrier was sought between the gas and its adsorbed state."], "run_times": ["a search for a fragment's poses with the learned potential PET-MAD (68 atoms): 105 s on 16 vCPUs (AMD EPYC).", "a search for a step's saddles with the learned potential PET-MAD (68 atoms): 418 s on 16 vCPUs (AMD EPYC).", "rev-vdW-DF2 search for a saddle and its ends in our DFT code, with the learned potential PET-MAD choosing the steps, 2 runs (68 atoms): 275 to 351 s each on 16 vCPUs (AMD EPYC).", "rev-vdW-DF2 relaxation of a slab in our DFT code (64 atoms): 22 s on 16 vCPUs (AMD EPYC).", "rev-vdW-DF2 single point on a slab in our DFT code, with a search for lower electronic states, 3 runs (64 to 68 atoms): 13 to 132 s each on 16 vCPUs (AMD EPYC).", "r²SCAN+rVV10 single point on a slab in our DFT code, with a search for lower electronic states, 2 runs (64 to 68 atoms): 57 to 68 s each on 16 vCPUs (AMD EPYC).", "optB88-vdW single point on a slab in our DFT code, with a search for lower electronic states, 2 runs (64 to 68 atoms): 25 to 31 s each on 16 vCPUs (AMD EPYC).", "RPBE single point on a slab in our DFT code, with a search for lower electronic states, 2 runs (64 to 68 atoms): 15 to 20 s each on 16 vCPUs (AMD EPYC).", "searches for saddles and their ends with a learned potential, and not DFT (68 atoms): 18 s on one shared H100.", "rev-vdW-DF2 force constants of an adsorbate by finite differences in our DFT code (68 atoms): 170 s on 16 vCPUs (AMD EPYC)."]}